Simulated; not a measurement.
{"formula": "Na2Se·5H2O", "space_group": "Cmcm", "property": "refractive index and optical absorption", "method": {"name": "r²SCAN+rVV10 by independent particles, moved to HSE06's gap, without excitons, local fields, phonons or spin–orbit coupling", "program": "dft", "known_error": "In our tests on 54 crystals with direct gaps over 1.2 eV, it missed the refractive index measured below the gap by 3% on average, while Abbe numbers were about a quarter too high, and absorption near the edge was often only half the measured."}, "notes": ["Local fields would lower the index and the absorption most for light polarised perpendicular to its layers. In our tests on four layered semiconductors, that index less the one within the layers was 0.2 to 0.6 too high, so a large birefringence may be half the real one, and a small one many times too small or of the wrong sign.", "The remaining notes are on the crystal's structure and ground state.", "The gap in r²SCAN+rVV10 is typically 20 to 30% too narrow, by our tests."], "caution": "Some of these results are doubtful; see the notes after them.", "values": {"refractive_index_at_long_wavelengths": 1.66, "electronic_permittivity": 2.75, "refractive_index_at_589_nm": 1.69, "refractive_index_at_589_nm_by_polarisation": {"along a": 1.71, "along b": 1.65, "along c": 1.72}, "birefringence_at_long_wavelengths": 0.055, "birefringence_at_589_nm": 0.063, "abbe_number": 26, "onset_of_direct_absorption_at_1_per_μm_eV": 4.39, "onset_above_band_gap_eV": 0.06, "onset_of_direct_absorption_at_10_per_μm_eV": 5.06, "direct_absorption_at_589_nm_per_μm": 0, "efficiency_of_an_ideal_solar_cell_0.5_μm_thick_by_direct_absorption_percent": 0.0}, "structure": {"cell": {"a": 6.469, "b": 12.67, "c": 8.767}, "sites": [["Na", "4a", 0, 0, 0], ["Na", "4c", 0, 0.4499, 0.25], ["O", "4c", 0, 0.0853, 0.25], ["O", "16h", 0.2419, 0.3805, 0.0754], ["H", "8g", 0.1216, 0.1311, 0.25], ["H", "16h", 0.1751, 0.355, 0.5182], ["H", "16h", 0.1877, 0.181, 0.62], ["Se", "4c", 0, 0.6844, 0.25]], "relaxed_in": "r²SCAN+rVV10", "starting_structure": "a guess, made by putting other elements into another crystal's structure, and relaxing or resizing it with learned potentials"}, "ground_state": {"method": "r²SCAN+rVV10", "program": "dft", "energy_above_hull_meV_per_atom": 0, "magnetic_order": "none"}, "notes_on_the_results": {"notes": ["Every transition is moved up by 0.72 eV, which makes the least direct gap 4.34 eV, as in HSE06. That is also its band gap, to within 0.02 eV.", "The transition across r²SCAN+rVV10's least direct gap, at Γ, is allowed: its Kane energy 2|p|²/m is 1.78 eV, as a mean over polarisations (5.3 along a, 0.00 along b and 0.00 along c). That is summed over the 2 transitions within about 0.03 eV of the lowest. Another strong transition lies only 0.09 eV higher, and isn't counted.", "Some polarisation reaches 1 per μm at 4.35 eV, and at 4.70 eV all of them do, a spread of 0.36 eV. By axis, it is first reached at 4.35 eV along a, 4.70 eV along b and 4.43 eV along c.", "Up to 11 eV, the mean ε₂, smoothed by 0.1 eV, has peaks of 2.2 at 6.3 eV, 6.1 at 7.4 eV and 3.5 at 8.9 eV.", "Spin–orbit coupling, which is left out, narrows the band gap by 0.05 eV, and may move the onsets by as much.", "The onsets share the error of HSE06's gap. In our tests on crystals other than halides to which it gave 4 to 6 eV, HSE06 missed 14 measured band gaps by 0.4 eV on average, nearly always too narrow, and 28 edges of absorption by as much, either way."]}, "run_times": {"this_property": ["HSE06 single point with band energies (36 atoms, 3×3×3 k-mesh, bands at 6 k-points): 23 s on 16 vCPUs (AMD EPYC).", "r²SCAN+rVV10 single point with independent-particle optics (36 atoms, 72 k-points, 36-point k-mesh for the optics, 162 bands, k·p interpolation between the k-points): 49 s on 16 vCPUs (Intel Xeon).", "r²SCAN+rVV10 single point with independent-particle optics (36 atoms, 72 k-points, 1 k-point for the optics, 55 empty bands): 16 s on 16 vCPUs (Intel Xeon).", "Together these used 23 vCPU-minutes."]}}